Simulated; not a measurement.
{"formula": "MnPd4Ag3", "space_group": "I4/mmm", "property": "electric field gradients and quadrupole couplings", "method": {"name": "r²SCAN", "program": "our DFT code", "known_error": "In our tests on 74 crystals, none a known magnet or with a U, 83 quadrupole couplings lay typically 10% from the measured ones, but small ones can be far off, and in four salts with nearly degenerate d orbitals Fe's Mössbauer splittings were mostly 1.6 to 3 times too large."}, "notes": ["The gradients are for atoms at rest. Vzz is the tensor's principal value of largest size. A coupling is the size of eQVzz/h, for the isotope's tabulated quadrupole moment Q (Stone, IAEA, INDC(NDS)-0833, 2021). A site's number counts its element's sites in the structure's order.", "The gradient at Pd is what is left of large parts that cancel. In our repeats of gradients over 0.3 × 10²¹ V/m² that passed our other checks, our DFT code's and VASP's sizes differed by over a quarter at 3 of 36 sites of Pd and 12 of 55 of Pt.", "The gradients are those of the magnetic state, whose order, uneven filling of the orbitals or slight distortion can give a site a gradient or an asymmetry that the structure's symmetry forbids. Where it makes a site's atoms differ, the largest is given. An NQR line leaves out the hyperfine field of that order, which would split it.", "The remaining notes are on the crystal's structure and ground state.", "r²SCAN can give a metal moments that are too large, or that the real one lacks, and can choose the wrong order."], "caution": "Some of these results are doubtful; see the notes after them.", "values": {"sites": {"Mn": {"Vzz_1e21_V_per_m2": -0.96, "asymmetry": 0.0, "Vzz_axis": "along c", "isotope": "55Mn", "quadrupole_coupling_size_MHz": 7.66, "highest_NQR_line_MHz": 2.3}, "Pd": {"Vzz_1e21_V_per_m2": -2.83, "asymmetry": 0.76, "isotope": "105Pd", "quadrupole_coupling_size_MHz": 45.2, "highest_NQR_line_MHz": 12.4}, "Ag1": {"Vzz_1e21_V_per_m2": -2.73, "asymmetry": 0.0}, "Ag2": {"Vzz_1e21_V_per_m2": -1.58, "asymmetry": 0.0}}}, "structure": {"cell": {"a": 4.093, "c": 15.056}, "sites": [["Mn", "2a", 0, 0, 0], ["Pd", "8g", 0, 0.5, 0.1208], ["Ag", "2b", 0, 0, 0.5], ["Ag", "4e", 0, 0, 0.2503]], "relaxed_in": "r²SCAN", "starting_structure": "a calculated one from the Alexandria database"}, "ground_state": {"method": "r²SCAN", "program": "our DFT code", "energy_above_hull_meV_per_atom": 29, "magnetic_order": "ferromagnetic"}, "notes_on_the_results": {"notes": ["By Löwdin's projections, Mn's d orbitals hold 5.40 electrons, and dxy + dx²−y² − (dxz + dyz)/2 − dz² is −0.01, with z along the axis of Vzz. These counts move charge from anions to cations, so they compare only between sites with like neighbours, and to about 0.03 electron. A positive imbalance makes Vzz more positive, but uneven p orbitals, which aren't counted, often outweigh it.", "At Pd, Ag1 and Ag2, a coarser mesh of k-points may change the gradient by up to a quarter, or by 0.04 × 10²¹ V/m² where it is small."]}, "run_times": {"this_property": ["Our DFT code, r²SCAN single point with electric field gradients, 2 runs (8 atoms, spin-polarised): 51 s (1,728 k-points) and 57 s (3,087 k-points) on 16 vCPUs (AMD EPYC).", "Our DFT code, r²SCAN single point (8 atoms, 800 k-points, spin-polarised): 1.8 min on 4 vCPUs (AMD EPYC).", "Together these used 36 vCPU-minutes."]}}